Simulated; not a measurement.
{"formula": "TlVO(SO4)2", "space_group": "P2_12_12_1", "property": "point defect", "of": {"defect": "Cl on O's site", "site": ["O", "4a", 0.2079, 0.2327, 0.6151]}, "method": {"name": "r²SCAN supercell at one k-point, searched from several starting structures in PBEsol, relaxed in VASP, given its energies by single points in our DFT code, corrected for its size, and set against HSE06's band edges", "program": "VASP 6.6.1 for the supercells' structures, with our DFT code for their energies, our DFT code for the band edges and the permittivity, our DFT code for the search for higher spins, and pydefect 0.10.1 for the correction", "known_error": "Twenty donors' levels were 0.15 eV from measured ones on average, but the seven deeper than 0.1 eV were 0.4 off and the worst 1.4; formation energies were 0.5 eV off for Schottky and Frenkel pairs, nearly all in halides, and a like calculation of neutral oxygen vacancies was 0.8 eV off. All those tests but the oxygen vacancies' had VASP's energies for the supercells, and not our DFT code's. For those energies the cells weren't relaxed again in our DFT code, which would usually change the energies only slightly. A capture's relaxation and emission peak are more sensitive to that."}, "notes": ["Only the nearest neighbours are listed, so longer bonds may be left out. In such a compound of Tl and V, HSE06's gap may be too wide as well as too narrow, and the levels' depths err with it. The edges' error also passes into the formation energies of charged states, and of those with a shallow or localised carrier.", "The remaining notes are on the crystal's structure and ground state.", "The gap in r²SCAN is typically 20 to 30% too narrow, by our tests."], "caution": "Some of these results are doubtful; see the notes after them.", "structure": {"cell": {"a": 4.945, "b": 8.846, "c": 16.95}, "sites": [["Tl", "4a", 0.2254, 0.0865, 0.4446], ["V", "4a", 0.2471, 0.1692, 0.1918], ["S", "4a", 0.2436, 0.3755, 0.9255], ["S", "4a", 0.2467, 0.7706, 0.1991], ["O", "4a", 0.0214, 0.1928, 0.2855], ["O", "4a", 0.026, 0.9156, 0.6116], ["O", "4a", 0.0463, 0.3327, 0.7383], ["O", "4a", 0.0533, 0.5866, 0.3601], ["O", "4a", 0.2079, 0.2327, 0.6151], ["O", "4a", 0.2138, 0.5176, 0.4889], ["O", "4a", 0.2437, 0.336, 0.163], ["O", "4a", 0.2409, 0.7821, 0.445], ["O", "4a", 0.2459, 0.0828, 0.7371]], "relaxed_in": "r²SCAN", "starting_structure": "a calculated one from the Materials Cloud three-dimensional crystals database, as copied in the data set Massive Atomic Diversity"}, "values": {"host_band_gap_eV": 2.72, "stable_charges": [1, 0], "further_charges_may_be_stable": true, "transition_levels": [{"charges": "+1/0", "above_valence_band_eV": 1.72, "below_conduction_band_eV": 1.0, "kind": "electron localised at the defect"}], "formation_energy_with_fermi_level_at_valence_band_top_eV": {"+1": -0.21, "0": 1.51}, "formation_energy_with_fermi_level_in_mid_gap_eV": 1.15, "growth_for_these_energies": {"favours_the_defect": "most", "chemical_potentials_from_elements_at_0_K_eV": {"Cl": -1.2, "O": -1.12}, "in_equilibrium_with": ["Cl₂ gas at 1000 K and 1 bar", "solid TlV(SO₄)₂ from Alexandria"]}, "unpaired_electrons": {"+1": 0, "0": 1}, "capture_of_a_carrier": {"charge_before": 0, "captures": "hole", "zero_phonon_line_eV": 1.72, "relaxation_energy_eV": 0.73, "mean_phonon_energy_meV": 87, "huang_rhys_factor": null, "classical_barrier_to_nonradiative_capture_eV": 0.34, "emission_peak_if_radiative_eV": 0.99, "emission_width_at_300_K_eV": 0.61}}, "ground_state": {"method": "r²SCAN", "program": "our DFT code", "energy_above_hull_meV_per_atom": 0, "magnetic_order": "none"}, "notes_on_the_results": {"notes": ["Charges from +1 to −1 were calculated, in a supercell of 104 atoms whose images lie 9.9 Å apart. There, at one mean-value k-point, away from Γ, VASP relaxed twelve defect structures with PBEsol, and then, with r²SCAN, the best at each charge that the defect held. A relaxation stops, often at its first step in the second functional, once it is predicted to gain under 4 meV more in the first or 8 meV in the second, and that gain is counted. One that runs out of steps may have up to 50 meV left. The size correction (after Kumagai and Oba) uses a static permittivity of 7.6 to 19.0 by axis. Of three sites it is on the one that is lowest at a charge of +1, by 0.26 and 0.48 eV in PBEsol. Its other charges were started only there, and on another site its levels may differ. Of the nine sites that O has, only three were calculated.", "Aligned by the mean electrostatic potential, HSE06's valence-band top lies 0.46 eV below r²SCAN's, and its conduction-band bottom 0.53 eV above r²SCAN's, whose gap is 1.73 eV with the supercell's settings. These values leave out spin–orbit coupling, which hardly changes the ground state's gap. Unless it is said below, a deep level stays put while those edges move, so its depth changes by that edge's shift.", "The formation energies and levels are from single points in our DFT code with r²SCAN, at the same k-point, on the structures that VASP relaxed: the perfect cell's and the defect's at charges of +1, 0 and −1, and also as the trapped electron distorts it. The elements' energies are our DFT code's too, as the chemical potentials are. The structures, the spins, the orbitals that decide which states count and the relaxation that follows a capture are VASP's. So are r²SCAN's own gap and band edges above, and the energy by which the perfect crystal traps a carrier, which therefore compares only roughly with the energies here.", "At the level (+1/0) the electron is localised on a single V (one with 6 O neighbours). Its energy is taken from the orbital that it fills, in the distorted cell with that orbital empty, since r²SCAN would spread it out, and moves with the conduction-band bottom from r²SCAN to HSE06. It isn't known whether the defect can turn negative, since no starting structure put a second electron into the first one's distortion.", "At a charge of +1, it has 1 S at 2.01 Å, where O had 1 S at 1.44 Å, and lies 0.4 Å off the site. At a charge of 0 the defect has the localised electron. 81% of its orbital is on one V. The V's 6 bonds to O, of 1.58 to 2.27 Å, change by between −0.01 and +0.10 Å. Farther out, two Tl at 4.74 to 4.94 Å move most, by 0.19 to 0.22 Å.", "Where a closed shell's last filled and first empty orbitals lay close in energy and were at least partly localised, our DFT code relaxed it in r²SCAN both without spin and as a triplet. For the charge of −1, where they lay 0.53 eV apart, the triplet was then relaxed in VASP too, and there it lies 0.41 eV lower than the closed shell once the spread carriers have moved with the band edges (0.94 eV lower before), and so takes its place. No state with opposed spins and no net moment was sought.", "At a charge of 0 the defect can capture a hole from the valence-band top, which frees 1.72 eV. The atoms then move, by 6.0 amu^½ Å in mass-weighted distance, and give 0.73 eV to phonons, so the emission peaks at 0.99 eV. Of that relaxation, 0.28 eV is the correction for the cell's size, mostly for the ions' polarisation beyond it. The motion and its forces are only those within the cell. By the forces that set off that motion, the phonons' mean energy is 87 meV, and so the Huang–Rhys factor is 8.4. That makes the band 0.59 eV wide at half its height in the cold, and 0.61 eV at 300 K. The two states' parabolas cross 0.34 eV up, which is the classical barrier to capture without light. Any error in HSE06's gap passes into these energies. Stiff modes rule the phonons' mean energy, and far softer ones the atoms' motion, so that Huang–Rhys factor can't be trusted. The hole is taken from its band's edge, though by this method it first traps itself in this crystal, by at least 0.71 eV, which would lower the zero-phonon line by as much. In our tests in GaN, this method's emission peaks were 0.15 to 0.9 eV too low.", "At a charge of −1 the extra electrons spread widely from each of the search's usual starting structures that settled in PBEsol, whose conduction band lies too low. So three distorted starting structures were relaxed again at a k-point where that band lies 0.21 eV higher. The lowest structure that kept those electrons localised was relaxed in r²SCAN at the usual k-point, and kept them there too.", "These further numbers aren't settled. A state at a charge of −1 isn't counted, since this method can't put a further, loosely held electron on the same footing as the trapped first one. If it is counted, then by r²SCAN's own states, at +1, 0 and −1, without the trapped one, (0/−1) lies 0.10 eV below the conduction-band bottom. A carrier in a wide orbital is counted from its band edge there, and moves with it from r²SCAN to HSE06. The energy of so spread an electron depends on the cell. At its one k-point, the perfect crystal's lowest empty level lies 0.04 eV above the conduction-band bottom.", "By this method an electron also traps itself in the perfect crystal, by 0.66 eV, so no more than the rest of its depth binds it to the defect.", "Cl₂ and O₂ are taken as no richer than at 1000 K and 1 bar, and all else is at 0 K. With the Fermi level less than 0.21 eV above the valence-band top its energy is below zero, so it would form until it had pushed the Fermi level back. The supercell's shape and volume were held, and the strain around this Cl reaches its images, so the formation energies may be too high or too low."]}, "run_times": {"this_property": ["Our DFT code, r²SCAN single point (52 atoms, 12 k-points): 31 s on 4 vCPUs (AMD EPYC).", "Our DFT code, r²SCAN single point (52 atoms, 60 k-points): 28 s on 16 vCPUs (AMD EPYC).", "Our DFT code, HSE06 single point with band energies (52 atoms, 18 k-points, bands at 2 k-points): 5.9 min on 32 vCPUs (AMD EPYC).", "Our DFT code, r²SCAN single point with band energies (52 atoms, 30 k-points, bands at 4 k-points): 21 s on 16 vCPUs (AMD EPYC).", "Our DFT code, r²SCAN DFPT Γ-point phonons, permittivity and Born charges with their ground state (52 atoms, 24 k-points, further k-points of its own for the field's response): 8.4 min on 16 vCPUs (AMD EPYC).", "Our DFT code, r²SCAN DFPT Γ-point phonons with their ground state (52 atoms, 80 k-points): 15 min on 16 vCPUs (AMD EPYC).", "pydefect, finite-size charge corrections, 23 runs: 2 to 4 s each on 4 vCPUs, summing to 65 s.", "Our DFT code, r²SCAN relaxation of a supercell's atoms, to compare its spins, 2 runs (104 atoms, 1 k-point): 2.4 min (4 steps) and 38 min (spin-polarised, 19 steps) on 4 vCPUs (Intel Xeon).", "Our DFT code, r²SCAN single point, 5 runs (104 atoms, 1 k-point): from 28 s to 7.2 min (spin-polarised) on 4 vCPUs (Intel Xeon), summing to 13 min.", "Our DFT code, r²SCAN single point with band energies (52 atoms, 30 k-points, bands at 12 k-points): 4.3 min on 4 vCPUs (Intel Xeon).", "Its runs, timed or not, include those on the perfect crystal, and any on an element, but not those behind its hull of competing phases."]}}